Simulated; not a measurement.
{"formula": "TlYSn2Br8", "space_group": "P2/m", "property": "electric field gradients and quadrupole couplings", "method": {"name": "r²SCAN+rVV10", "program": "dft", "known_error": "In our tests on 74 crystals, 83 quadrupole couplings of various elements lay typically 10% from the measured ones, and within 25% four times in five, though small ones can be far off."}, "notes": ["The gradients are for atoms at rest. Vzz is the tensor's principal value of largest size. A coupling is the size of eQVzz/h, for the isotope's tabulated quadrupole moment Q (Stone, IAEA, INDC(NDS)-0833, 2021). A site's number counts its element's sites in the structure's order.", "Spin–orbit coupling is left out, which can move the gradients at and beside Tl and Sn. In our tests it moved some heavy elements' by next to nothing, and Bi's in Bi₂Se₃ by over half.", "We haven't compared a gradient at Tl with measurement, so the known error doesn't cover it.", "The remaining notes are on the crystal's structure and ground state.", "The gap of a halide in r²SCAN+rVV10 is typically 25 to 35% too narrow, by our tests."], "structure": {"cell": {"a": 6.704, "b": 8.906, "c": 7.079, "beta": 91.08}, "sites": [["Tl", "1a", 0, 0, 0], ["Y", "1b", 0, 0.5, 0], ["Sn", "2l", 0.5, 0.2489, 0.5], ["Br", "2m", 0.2618, 0, 0.6228], ["Br", "2n", 0.2256, 0.5, 0.6691], ["Br", "4o", 0.2559, 0.2797, 0.1473]], "relaxed_in": "r²SCAN+rVV10", "starting_structure": "a calculated one from the Alexandria database"}, "values": {"sites": {"Tl": {"Vzz_1e21_V_per_m2": -5.7, "asymmetry": 0.26}, "Y": {"Vzz_1e21_V_per_m2": -1.13, "asymmetry": 0.09}, "Sn": {"Vzz_1e21_V_per_m2": -3.99, "asymmetry": 0.4}, "Br1": {"Vzz_1e21_V_per_m2": -17.7, "asymmetry": 0.56, "Vzz_axis": "at 86° to its shortest bond (to Sn)", "isotope": "79Br", "quadrupole_coupling_size_MHz": 132, "highest_NQR_line_MHz": 69.5}, "Br2": {"Vzz_1e21_V_per_m2": -15.9, "asymmetry": 0.58, "Vzz_axis": "at 78° to its shortest bond (to Y)", "isotope": "79Br", "quadrupole_coupling_size_MHz": 118, "highest_NQR_line_MHz": 62.4}, "Br3": {"Vzz_1e21_V_per_m2": 15.9, "asymmetry": 0.6, "Vzz_axis": "at 31° to its shortest bond (to Y)", "isotope": "79Br", "quadrupole_coupling_size_MHz": 118, "highest_NQR_line_MHz": 62.7}}}, "ground_state": {"method": "r²SCAN+rVV10", "program": "dft", "energy_above_hull_meV_per_atom": 69, "magnetic_order": "none"}, "notes_on_the_results": {"notes": ["By Löwdin's projections, Br1's p orbital along the axis of Vzz holds 1.92 electrons, and the two across it 1.71 each on average; Br2's p orbital along the axis of Vzz holds 1.90 electrons, and the two across it 1.76 each on average; Br3's p orbital along the axis of Vzz holds 1.70 electrons, and the two across it 1.85 each on average. These counts move charge from anions to cations, so they compare only between sites with like neighbours, and to about 0.03 electron. In our tests such counts followed large changes of a gradient, but not always those of about 10%."]}, "run_times": {"this_property": ["r²SCAN+rVV10 single point with electric field gradients (12 atoms, 96 k-points): 14 s on 16 vCPUs (Intel Xeon).", "r²SCAN+rVV10 single point (12 atoms, 96 k-points): 15 s on 16 vCPUs (Intel Xeon).", "Together these used 7.7 vCPU-minutes."]}}